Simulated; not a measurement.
{"formula": "Ba2Cu2ZrSe5", "space_group": "C2/m", "property": "Bader charges", "method": {"name": "r²SCAN+rVV10, with Bader's analysis of the density", "program": "our DFT code", "known_error": "In our tests on over 100 crystals, our DFT code's and VASP's mean charges of an element differed by 0.01 e in the median, and by about 0.3 e at most, in perchlorates, where our DFT code's match a calculation with all the electrons."}, "notes": ["Sites are numbered by element in the order of the structure's list, and are given only where an element's atoms differ by 0.05 e or more.", "A Bader charge is not an oxidation state: in a salt it's usually smaller, and in an alloy it also counts how the atoms share the space.", "Our own script averages the atoms' charges, and gives any maximum of the density on a bond between two like atoms of a non-metal or metalloid to those atoms.", "The remaining notes are on the crystal's structure and ground state.", "r²SCAN+rVV10 puts Cu's and Ag's filled d levels too high, so such a compound's gap is typically 0.6 to 1.1 eV too narrow, and can close."], "structure": {"cell": {"a": 14.056, "b": 4.104, "c": 9.487, "beta": 115.69}, "sites": [["Ba", "4i", 0.1762, 0, 0.7016], ["Cu", "4i", 0.4505, 0, 0.7167], ["Zr", "2a", 0, 0, 0], ["Se", "2d", 0, 0.5, 0.5], ["Se", "4i", 0.1459, 0, 0.3031], ["Se", "4i", 0.3852, 0, 0.0521]], "relaxed_in": "r²SCAN+rVV10", "starting_structure": "a calculated one, made by putting other elements into a structure from the Materials Project or the Crystallography Open Database and relaxing it with the learned potential PET-OMat"}, "values": {"mean_charges_e": {"Ba": 1.43, "Cu": 0.35, "Zr": 2.01, "Se": -1.12}, "charges_of_unlike_sites_e": {"Se1": -1.15, "Se2": -1.07, "Se3": -1.15}, "mean_basin_volumes_Å3": {"Ba": 26.1, "Cu": 13.9, "Zr": 13.9, "Se": 30.5}}, "ground_state": {"method": "r²SCAN+rVV10", "program": "our DFT code", "energy_above_hull_meV_per_atom": 0, "magnetic_order": "none"}, "run_times": {"this_property": ["Our DFT code, r²SCAN+rVV10 single point with Bader charges (10 atoms, 189 k-points): 13 s on 16 vCPUs (AMD EPYC)."]}}